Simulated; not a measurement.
{"material": "HfGa₂ on InAlAs₂(001)", "family": "metallic compounds on III–V and II–VI semiconductors", "design": {"semiconductor": "InAlAs2", "face": "(001)", "contact": "HfGa2"}, "name": "HfGa₂ on InAlAs₂(001)", "semiconductor": "InAlAs2", "semiconductor_face": "(001)", "contact": "HfGa2", "contact_structure": "relaxed from COD 1522868", "contact_space_group": "I4_1/amd", "spin": "none, so any magnetic order is left out", "terminating_element": null, "segregated_element": null, "method": "Periodic cells of alternating semiconductor and contact, each with two interfaces and its own orientation of the contact, which takes the strain. The learned potential PET-MAD chose each cell's endings and arrangement. Our DFT code then relaxed all but the semiconductor's middle in r²SCAN (PAW, 480 eV). A barrier joins r²SCAN's Fermi level to the bulk's HSE06 band edges through the electrostatic potential in that middle, with spin–orbit coupling in the valence edge. It and the interface energy are means of the cell's two interfaces. The interface energy is against the bulk semiconductor and the strained contact, whose strain energy is the learned potential's, at the chemical potentials given, which are in the middle of any range that is left free, and against the pure element for any added atoms. That with no reservoir has each cell at the potentials that favour it least, of those that the two crystals allow with the difference between the two mixed elements held as given. A relaxation has settled once its forces are under 0.12 eV/Å and the next step promises under 0.03 eV, or once they are under 0.35 eV/Å and two steps have gained under 0.03 eV.", "check_against_measurements": {"summary": "This method failed its comparison with measurements on such contacts. Against 47 published barriers of cleanly laid contacts on III–V crystals, nearly all pure metals and two on an antimony-covered face, it was 0.30 eV off (root mean square), and 0.19 eV too low on average. The difference between two contacts on one crystal was 0.22 eV off, which is worse than the 0.17 eV of predicting none, though the difference between two semiconductors under one metal did beat that. These compounds, the ordered alloys and interface energies are unchecked. So these values are this method's, and aren't known to be a real contact's.", "properties": {}}, "notes": ["arsenic's chemical potential is against its layers as r²SCAN relaxed them, which lie much further apart than in grey arsenic", "every interface is clean and at 0 K; the search lets the outer 3 to 4 Å of each crystal mix, which for a reactive metal can take up most or all of the contact, as that may be only 11 Å thick", "the search is short and can miss the lowest arrangement, and the barriers have no image lowering or band bending", "the k-mesh is shifted to leave out the zone's centre, so states at a band's very edge aren't sampled; a negative barrier means that the Fermi level lies in the band, and its size is rough", "VASP supplied the band edges' small steps from the k-mesh to the true extrema, and the spin–orbit shift", "the two mixed elements' chemical potentials differ as the energies of formation of InAs and AlAs do, or as nearly as the contact allows", "InAlAs₂ is an ordered crystal, which stands for the alloy with equal parts"], "caution": "Some of these results are doubtful; see the notes after them.", "electron_barrier_eV": 0.53, "hole_barrier_eV": 0.83, "hse06_band_gap_eV": 1.36, "interface_energy_J_per_m2": 0.78, "interface_energy_with_no_reservoir_J_per_m2": 1.35, "values_are": "means over the cells", "cells_without_a_result": 0, "barrier_standard_error_eV": 0.13, "barrier_standard_error_is": "from these cells' scatter", "chemical_potentials_against_the_elements_eV": {"In": -0.37, "Al": -0.85, "As": -0.37, "Hf": -0.75, "Ga": -0.38}, "cells": [{"contact_face": "(001)", "contact_strains_percent": [3.1, 3.1], "area_angstrom2": 69.1, "formula": "Al16As36Ga56Hf32In16", "electron_barrier_eV": 0.67, "hole_barrier_eV": 0.69, "interface_energy_J_per_m2": 0.65, "k_mesh": [4, 4, 1], "largest_force_eV_per_angstrom": 0.089, "relaxation_settled": true, "thickest_mixed_layer_angstrom": 0.0, "contact_atoms": 88, "contact_atoms_over_3.6_angstrom_from_the_semiconductors": 72, "structure_from_the_learned_potential": {"lattice_angstrom": [[8.311, 0.0, 0.0], [0.0, 8.311, 0.0], [2.064, -2.142, 48.391]], "species": ["Hf", "Hf", "Hf", "Hf", "Ga", "Ga", "Ga", "Ga", "Ga", "Ga", "Ga", "Ga", "Hf", "Hf", "Hf", "Hf", "As", "As", "As", "As", "In", "In", "In", "In", "As", "As", "As", "As", "Al", "Al", "Al", "Al", "As", "As", "As", "As", "In", "In", "In", "In", "As", "As", "As", "As", "Al", "Al", "Al", "Al", "As", "As", "As", "As", "In", "In", "In", "In", "As", "As", "As", "As", "Al", "Al", "Al", "Al", "As", "As", "As", "As", "In", "In", "In", "In", "As", "As", "As", "As", "Al", "Al", "Al", "Al", "As", "As", "As", "As", "Hf", "Hf", "Hf", "Hf", "Ga", "Ga", "Ga", "Ga", "Ga", "Ga", "Ga", "Ga", "Hf", "Hf", "Hf", "Hf", "Ga", "Ga", "Ga", "Ga", "Ga", "Ga", "Ga", "Ga", "Hf", "Hf", "Hf", "Hf", "Ga", "Ga", "Ga", "Ga", "Ga", "Ga", "Ga", "Ga", "Hf", "Hf", "Hf", "Hf", "Ga", "Ga", "Ga", "Ga", "Ga", "Ga", "Ga", "Ga", "Hf", "Hf", "Hf", "Hf", "Ga", "Ga", "Ga", "Ga", "Ga", "Ga", "Ga", "Ga", "Hf", "Hf", "Hf", "Hf", "Ga", "Ga", "Ga", "Ga", "Ga", "Ga", "Ga", "Ga"], "cartesian_positions_angstrom": [[4.152, 6.275, -16.044], [8.308, 6.275, -16.044], [4.152, 2.119, -16.043], [8.308, 2.119, -16.043], [6.231, 0.042, -15.855], [6.231, 4.197, -15.855], [2.076, 4.197, -15.855], [2.076, 0.042, -15.854], [6.234, 6.275, -14.081], [6.234, 2.119, -14.08], [2.078, 6.274, -14.08], [2.078, 2.119, -14.08], [4.155, 4.197, -13.647], [4.155, 0.041, -13.647], [8.31, 0.041, -13.647], [8.31, 4.197, -13.647], [6.232, 0.006, -11.918], [2.076, 4.162, -11.919], [2.076, 0.006, -11.918], [6.232, 4.162, -11.918], [6.238, 6.241, -10.216], [2.083, 6.241, -10.216], [6.238, 2.085, -10.216], [2.083, 2.085, -10.216], [8.316, 6.24, -8.611], [4.16, 6.24, -8.611], [4.16, 2.084, -8.611], [8.316, 2.084, -8.611], [0.004, 0.006, -7.253], [0.004, 4.162, -7.253], [4.16, 8.318, -7.253], [4.16, 4.162, -7.253], [6.237, 0.0, -5.908], [6.237, 4.156, -5.908], [2.081, 0.0, -5.908], [2.081, 4.156, -5.908], [6.233, 6.233, -4.298], [6.233, 2.078, -4.298], [2.078, 6.233, -4.298], [2.078, 2.078, -4.298], [0.0, 6.233, -2.695], [0.0, 2.078, -2.695], [4.156, 6.233, -2.695], [4.156, 2.078, -2.695], [0.0, 0.0, -1.348], [0.0, 4.156, -1.348], [4.156, 8.311, -1.348], [4.156, 4.156, -1.348], [6.233, 0.0, 0.0], [6.233, 4.156, 0.0], [2.078, 0.0, 0.0], [2.078, 4.156, 0.0], [6.233, 6.233, 1.603], [6.233, 2.078, 1.603], [2.078, 6.233, 1.603], [2.078, 2.078, 1.603], [0.0, 6.233, 3.206], [0.0, 2.078, 3.206], [4.156, 6.233, 3.206], [4.156, 2.078, 3.206], [0.0, 0.0, 4.554], [0.0, 4.156, 4.554], [4.156, 8.311, 4.554], [4.156, 4.156, 4.554], [6.233, -0.006, 5.906], [6.233, 4.15, 5.906], [2.078, -0.006, 5.906], [2.078, 4.15, 5.906], [2.074, 6.228, 7.51], [6.229, 6.228, 7.51], [6.229, 2.072, 7.51], [2.074, 2.072, 7.51], [8.308, 6.222, 9.122], [4.153, 2.066, 9.122], [8.308, 2.066, 9.122], [4.153, 6.222, 9.122], [4.154, 8.299, 10.467], [8.309, 8.299, 10.467], [4.153, 4.143, 10.467], [8.309, 4.143, 10.467], [2.076, 4.143, 11.887], [6.231, 4.143, 11.887], [6.231, 8.298, 11.887], [2.076, 8.298, 11.887], [6.215, 6.22, 13.67], [2.059, 2.065, 13.67], [6.215, 2.065, 13.67], [2.059, 6.22, 13.67], [8.296, 8.295, 14.155], [4.141, 8.295, 14.155], [8.296, 4.139, 14.156], [4.141, 4.139, 14.156], [2.062, 4.14, 15.888], [6.217, 8.295, 15.888], [2.062, 8.295, 15.888], [6.217, 4.139, 15.888], [8.293, 2.06, 16.113], [4.137, 6.217, 16.113], [8.292, 6.217, 16.113], [4.136, 2.06, 16.113], [4.136, 8.293, 18.004], [4.136, 4.138, 18.004], [8.291, 8.293, 18.004], [8.291, 4.138, 18.004], [6.216, 6.22, 18.012], [6.216, 2.065, 18.012], [2.06, 6.22, 18.012], [2.06, 2.065, 18.012], [4.14, 6.214, 19.878], [4.14, 2.058, 19.878], [8.295, 6.213, 19.878], [8.295, 2.058, 19.878], [6.218, 8.292, 20.219], [6.218, 4.137, 20.22], [2.062, 8.292, 20.219], [2.062, 4.137, 20.219], [6.219, 6.214, 22.022], [6.219, 2.058, 22.022], [2.063, 6.214, 22.022], [2.063, 2.058, 22.022], [4.14, 8.287, 22.346], [4.14, 4.132, 22.346], [8.296, 8.287, 22.346], [8.296, 4.132, 22.346], [2.062, 8.293, 24.208], [2.062, 4.137, 24.208], [6.217, 8.293, 24.208], [6.217, 4.137, 24.208], [4.14, 2.055, 24.24], [4.14, 6.211, 24.24], [8.295, 2.055, 24.24], [8.295, 6.211, 24.24], [4.136, 8.289, 26.099], [4.136, 4.134, 26.099], [8.292, 8.289, 26.099], [8.292, 4.134, 26.099], [2.059, 2.058, 26.419], [2.059, 6.213, 26.419], [6.215, 2.058, 26.419], [6.215, 6.213, 26.419], [4.138, 2.055, 28.219], [4.138, 6.211, 28.219], [8.293, 2.055, 28.219], [8.293, 6.211, 28.219], [2.059, 8.288, 28.568], [2.059, 4.132, 28.568], [6.215, 8.288, 28.568], [6.215, 4.132, 28.568], [2.057, 2.055, 30.439], [2.057, 6.21, 30.438], [6.213, 2.055, 30.439], [6.213, 6.21, 30.438], [4.138, 8.292, 30.45], [4.138, 4.137, 30.45], [8.293, 8.293, 30.451], [8.293, 4.137, 30.451]]}, "structure_relaxed_in_r2scan": {"lattice_angstrom": [[8.311, 0.0, 0.0], [0.0, 8.311, 0.0], [2.059, -2.156, 48.581]], "species": ["Hf", "Hf", "Hf", "Hf", "Ga", "Ga", "Ga", "Ga", "Ga", "Ga", "Ga", "Ga", "Hf", "Hf", "Hf", "Hf", "As", "As", "As", "As", "In", "In", "In", "In", "As", "As", "As", "As", "Al", "Al", "Al", "Al", "As", "As", "As", "As", "In", "In", "In", "In", "As", "As", "As", "As", "Al", "Al", "Al", "Al", "As", "As", "As", "As", "In", "In", "In", "In", "As", "As", "As", "As", "Al", "Al", "Al", "Al", "As", "As", "As", "As", "In", "In", "In", "In", "As", "As", "As", "As", "Al", "Al", "Al", "Al", "As", "As", "As", "As", "Hf", "Hf", "Hf", "Hf", "Ga", "Ga", "Ga", "Ga", "Ga", "Ga", "Ga", "Ga", "Hf", "Hf", "Hf", "Hf", "Ga", "Ga", "Ga", "Ga", "Ga", "Ga", "Ga", "Ga", "Hf", "Hf", "Hf", "Hf", "Ga", "Ga", "Ga", "Ga", "Ga", "Ga", "Ga", "Ga", "Hf", "Hf", "Hf", "Hf", "Ga", "Ga", "Ga", "Ga", "Ga", "Ga", "Ga", "Ga", "Hf", "Hf", "Hf", "Hf", "Ga", "Ga", "Ga", "Ga", "Ga", "Ga", "Ga", "Ga", "Hf", "Hf", "Hf", "Hf", "Ga", "Ga", "Ga", "Ga", "Ga", "Ga", "Ga", "Ga"], "cartesian_positions_angstrom": [[4.156, 6.287, -16.231], [8.311, 6.287, -16.231], [4.156, 2.131, -16.23], [8.311, 2.131, -16.23], [6.234, 0.051, -15.894], [6.234, 4.206, -15.894], [2.078, 4.206, -15.894], [2.078, 0.051, -15.894], [6.234, 6.283, -14.152], [6.234, 2.128, -14.152], [2.078, 6.283, -14.152], [2.078, 2.128, -14.152], [4.157, 4.212, -13.707], [4.157, 0.056, -13.707], [8.312, 0.056, -13.707], [8.312, 4.212, -13.707], [6.234, -0.004, -11.924], [2.079, 4.152, -11.925], [2.079, -0.004, -11.925], [6.234, 4.152, -11.924], [6.235, 6.237, -10.21], [2.08, 6.237, -10.211], [6.235, 2.081, -10.21], [2.08, 2.082, -10.211], [8.313, 6.231, -8.598], [4.157, 6.231, -8.598], [4.157, 2.076, -8.598], [8.313, 2.076, -8.598], [0.001, -0.002, -7.248], [0.001, 4.154, -7.248], [4.157, 8.31, -7.248], [4.157, 4.154, -7.248], [6.235, -0.0, -5.897], [6.235, 4.155, -5.897], [2.079, -0.0, -5.897], [2.079, 4.155, -5.897], [6.233, 6.233, -4.298], [6.233, 2.078, -4.298], [2.078, 6.233, -4.298], [2.078, 2.078, -4.298], [0.0, 6.233, -2.695], [0.0, 2.078, -2.695], [4.156, 6.233, -2.695], [4.156, 2.078, -2.695], [0.0, 0.0, -1.348], [0.0, 4.156, -1.348], [4.156, 8.311, -1.348], [4.156, 4.156, -1.348], [6.233, 0.0, 0.0], [6.233, 4.156, 0.0], [2.078, 0.0, 0.0], [2.078, 4.156, 0.0], [6.233, 6.233, 1.603], [6.233, 2.078, 1.603], [2.078, 6.233, 1.603], [2.078, 2.078, 1.603], [0.0, 6.233, 3.206], [0.0, 2.078, 3.206], [4.156, 6.233, 3.206], [4.156, 2.078, 3.206], [0.0, 0.0, 4.554], [0.0, 4.156, 4.554], [4.156, 8.311, 4.554], [4.156, 4.156, 4.554], [6.234, -0.004, 5.895], [6.234, 4.152, 5.895], [2.078, -0.004, 5.895], [2.078, 4.152, 5.895], [2.081, 6.229, 7.488], [6.236, 6.229, 7.488], [6.236, 2.073, 7.488], [2.081, 2.073, 7.488], [8.315, 6.225, 9.079], [4.159, 2.069, 9.079], [8.315, 2.069, 9.079], [4.159, 6.225, 9.079], [4.158, 8.302, 10.425], [8.314, 8.302, 10.425], [4.159, 4.147, 10.425], [8.314, 4.147, 10.425], [2.084, 4.141, 11.827], [6.239, 4.141, 11.827], [6.239, 8.297, 11.828], [2.084, 8.297, 11.828], [6.205, 6.217, 13.66], [2.05, 2.062, 13.66], [6.205, 2.062, 13.66], [2.05, 6.217, 13.66], [8.287, 8.293, 14.139], [4.132, 8.293, 14.139], [8.287, 4.137, 14.139], [4.132, 4.137, 14.139], [2.057, 4.136, 15.87], [6.212, 8.292, 15.87], [2.057, 8.292, 15.87], [6.212, 4.136, 15.87], [8.289, 2.058, 16.204], [4.133, 6.213, 16.204], [8.289, 6.213, 16.204], [4.133, 2.058, 16.204], [4.132, 8.29, 18.051], [4.132, 4.135, 18.051], [8.288, 8.29, 18.051], [8.288, 4.135, 18.051], [6.213, 6.213, 18.068], [6.213, 2.058, 18.068], [2.057, 6.213, 18.068], [2.057, 2.058, 18.068], [4.136, 6.212, 19.939], [4.136, 2.056, 19.939], [8.292, 6.212, 19.939], [8.292, 2.056, 19.939], [6.214, 8.289, 20.231], [6.214, 4.133, 20.231], [2.058, 8.289, 20.231], [2.058, 4.133, 20.231], [6.215, 6.21, 22.085], [6.215, 2.055, 22.085], [2.059, 6.21, 22.085], [2.059, 2.055, 22.085], [4.137, 8.288, 22.383], [4.137, 4.132, 22.383], [8.293, 8.288, 22.383], [8.293, 4.132, 22.383], [2.059, 8.286, 24.237], [2.059, 4.131, 24.237], [6.215, 8.286, 24.237], [6.215, 4.131, 24.237], [4.138, 2.054, 24.292], [4.138, 6.209, 24.292], [8.293, 2.054, 24.292], [8.293, 6.209, 24.292], [4.137, 8.286, 26.15], [4.137, 4.131, 26.15], [8.293, 8.286, 26.15], [8.293, 4.131, 26.15], [2.059, 2.052, 26.441], [2.059, 6.208, 26.441], [6.215, 2.052, 26.441], [6.215, 6.208, 26.441], [4.137, 2.053, 28.301], [4.137, 6.209, 28.301], [8.293, 2.053, 28.301], [8.293, 6.209, 28.301], [2.059, 8.286, 28.594], [2.059, 4.13, 28.594], [6.215, 8.286, 28.594], [6.215, 4.13, 28.594], [2.059, 2.054, 30.467], [2.059, 6.209, 30.467], [6.214, 2.054, 30.467], [6.214, 6.209, 30.467], [4.137, 8.293, 30.493], [4.137, 4.138, 30.492], [8.292, 8.293, 30.493], [8.292, 4.137, 30.493]]}}, {"contact_face": "(001)", "contact_strains_percent": [3.1, 3.1], "area_angstrom2": 86.3, "formula": "Al20As45Ga70Hf42In21", "electron_barrier_eV": 0.4, "hole_barrier_eV": 0.96, "interface_energy_J_per_m2": 0.92, "rough_electron_barriers_at_the_semiconductors_upper_and_lower_faces_from_the_field_in_its_middle_eV": [0.24, 0.56], "k_mesh": [4, 4, 1], "largest_force_eV_per_angstrom": 0.104, "relaxation_settled": true, "thickest_mixed_layer_angstrom": 2.6, "contact_atoms": 112, "contact_atoms_over_3.6_angstrom_from_the_semiconductors": 86, "structure_from_the_learned_potential": {"lattice_angstrom": [[4.156, 8.311, 0.0], [-8.311, 4.156, 0.0], [3.675, 0.556, 48.862]], "species": ["Hf", "Hf", "Hf", "Hf", "Hf", "Ga", "Ga", "Ga", "Ga", "Ga", "Ga", "As", "Ga", "Ga", "Ga", "Hf", "Hf", "Hf", "Hf", "Hf", "As", "As", "As", "As", "Hf", "In", "In", "In", "In", "In", "As", "As", "As", "As", "As", "In", "Al", "Al", "Al", "Al", "Al", "As", "As", "As", "As", "As", "In", "In", "In", "In", "In", "As", "As", "As", "As", "As", "Al", "Al", "Al", "Al", "Al", "As", "As", "As", "As", "As", "In", "In", "In", "In", "In", "As", "As", "As", "As", "As", "Al", "Al", "Al", "Al", "Al", "As", "As", "As", "As", "As", "In", "In", "In", "In", "In", "As", "As", "As", "As", "As", "Al", "Al", "Al", "Al", "Al", "As", "As", "Hf", "As", "As", "As", "Ga", "Hf", "Hf", "Hf", "Hf", "Hf", "Ga", "Ga", "Ga", "Ga", "Ga", "Ga", "Ga", "Ga", "Ga", "Ga", "Hf", "Hf", "Hf", "Hf", "Hf", "Ga", "Ga", "Ga", "Ga", "Ga", "Ga", "Ga", "Ga", "Ga", "Ga", "Hf", "Hf", "Hf", "Hf", "Hf", "Ga", "Ga", "Ga", "Ga", "Ga", "Ga", "Ga", "Ga", "Ga", "Ga", "Hf", "Hf", "Hf", "Hf", "Hf", "Ga", "Ga", "Ga", "Ga", "Ga", "Ga", "Ga", "Ga", "Ga", "Ga", "Hf", "Hf", "Hf", "Hf", "Hf", "Ga", "Ga", "Ga", "Ga", "Ga", "Ga", "Ga", "Ga", "Ga", "Ga", "Hf", "Hf", "Hf", "Hf", "Hf", "Ga", "Ga", "Ga", "Ga", "Ga", "Ga", "Ga", "Ga", "Ga", "Ga"], "cartesian_positions_angstrom": [[-4.852, 7.256, -16.263], [1.052, 6.302, -16.126], [-2.254, 3.775, -16.066], [0.21, 0.522, -16.06], [-1.362, 9.696, -16.024], [-4.292, 10.115, -16.043], [0.569, 3.396, -15.987], [-1.902, 6.77, -15.846], [-5.187, 4.299, -15.792], [1.493, 9.194, -15.642], [-3.571, 5.699, -14.191], [2.128, 4.51, -14.138], [-0.304, 7.937, -13.982], [-2.727, 11.258, -13.923], [-0.932, 2.093, -13.861], [-3.313, 8.442, -13.742], [-0.649, 4.947, -13.619], [2.772, 7.182, -13.665], [-6.399, 5.906, -13.716], [-3.844, 2.98, -13.444], [1.56, 9.144, -12.264], [-5.763, 3.938, -11.806], [-2.171, 4.308, -11.513], [-1.998, 8.056, -11.482], [-4.16, 6.124, -11.443], [0.62, 6.53, -11.341], [-4.984, 9.331, -11.262], [-7.148, 7.179, -11.159], [-2.1, 2.14, -9.966], [-2.052, 10.335, -10.011], [-4.561, 6.224, -8.684], [-4.321, 10.343, -8.706], [0.192, 2.1, -8.734], [0.346, 6.274, -8.593], [-4.162, 2.09, -8.428], [-2.063, 6.217, -9.375], [-4.205, 4.223, -7.202], [-4.204, 8.315, -7.3], [0.021, -0.023, -7.376], [0.059, 4.119, -7.285], [0.036, 8.3, -7.159], [-6.282, 4.15, -5.904], [-6.228, 8.31, -5.884], [2.148, 8.321, -5.912], [-2.056, 4.18, -5.944], [-2.109, 8.291, -5.925], [-2.078, 10.389, -4.298], [-6.233, 6.233, -4.298], [2.078, 6.233, -4.298], [-2.078, 2.078, -4.298], [-2.078, 6.233, -4.298], [-4.156, 2.078, -2.695], [-4.156, 6.233, -2.695], [-4.156, 10.389, -2.695], [0.0, 2.078, -2.695], [0.0, 6.233, -2.695], [-4.156, 4.156, -1.348], [-4.156, 8.311, -1.348], [0.0, 0.0, -1.348], [0.0, 4.156, -1.348], [0.0, 8.311, -1.348], [-6.233, 4.156, 0.0], [-6.233, 8.311, 0.0], [2.078, 8.311, 0.0], [-2.078, 4.156, 0.0], [-2.078, 8.311, 0.0], [-2.078, 10.389, 1.603], [-6.233, 6.233, 1.603], [2.078, 6.233, 1.603], [-2.078, 2.078, 1.603], [-2.078, 6.233, 1.603], [-4.156, 2.078, 3.206], [-4.156, 6.233, 3.206], [-4.156, 10.389, 3.206], [0.0, 2.078, 3.206], [0.0, 6.233, 3.206], [-4.156, 4.156, 4.554], [-4.156, 8.311, 4.554], [0.0, 0.0, 4.554], [0.0, 4.156, 4.554], [0.0, 8.311, 4.554], [-6.224, 4.152, 5.956], [-6.229, 8.242, 5.908], [2.075, 8.281, 5.885], [-2.089, 4.216, 5.913], [-2.078, 8.323, 5.93], [-2.11, 2.085, 7.388], [2.113, 6.179, 7.441], [-2.159, 6.279, 7.559], [-2.115, 10.378, 7.551], [-6.131, 6.218, 7.588], [-0.058, 1.978, 9.002], [0.026, 6.207, 9.054], [-4.105, 2.149, 9.098], [-4.22, 10.3, 9.142], [-4.115, 6.34, 9.322], [-0.076, 3.996, 10.309], [0.143, 8.383, 10.345], [4.063, 8.268, 10.396], [-4.051, 4.18, 10.536], [-4.247, 8.434, 10.842], [-6.273, 4.184, 11.619], [2.12, 8.014, 11.978], [0.094, 6.152, 11.985], [-1.982, 4.303, 12.007], [-1.778, 8.142, 11.996], [1.805, 3.98, 12.011], [-3.111, 10.354, 12.329], [2.902, 5.814, 13.852], [-0.211, 3.334, 13.986], [-2.606, 6.372, 14.0], [0.435, 8.868, 14.023], [-6.074, 3.991, 14.221], [-5.526, 6.828, 14.333], [3.486, 8.613, 14.399], [-3.207, 3.547, 14.417], [-2.439, 9.447, 14.613], [0.131, 6.098, 14.634], [-1.926, 1.918, 16.056], [1.469, 4.448, 16.132], [-1.145, 7.691, 16.266], [-4.382, 5.222, 16.266], [-3.651, 11.114, 16.275], [-7.336, 5.77, 16.495], [-4.026, 8.141, 16.5], [1.79, 7.405, 16.553], [-1.509, 4.748, 16.555], [-0.648, 10.57, 16.568], [-3.206, 3.601, 18.432], [-5.649, 6.903, 18.403], [0.147, 6.079, 18.404], [-2.374, 9.397, 18.411], [3.49, 8.594, 18.401], [0.574, 8.992, 18.49], [-6.096, 4.001, 18.382], [-0.261, 3.166, 18.462], [-2.755, 6.486, 18.423], [-5.248, 9.834, 18.389], [-0.709, 10.652, 20.298], [-7.312, 5.656, 20.289], [-1.514, 4.832, 20.303], [-4.019, 8.159, 20.286], [1.829, 7.305, 20.296], [-1.932, 1.918, 20.615], [-4.416, 5.243, 20.614], [1.385, 4.409, 20.61], [-1.091, 7.739, 20.607], [-3.595, 11.07, 20.611], [0.563, 8.982, 22.43], [-6.084, 4.0, 22.433], [-0.262, 3.168, 22.433], [-2.762, 6.491, 22.427], [-5.251, 9.819, 22.436], [-3.17, 3.575, 22.753], [-5.668, 6.911, 22.751], [0.148, 6.076, 22.752], [-2.344, 9.395, 22.749], [3.47, 8.577, 22.75], [-1.924, 1.925, 24.622], [-4.417, 5.247, 24.608], [1.402, 4.421, 24.615], [-1.093, 7.744, 24.614], [-3.588, 11.068, 24.606], [-0.685, 10.653, 24.649], [-7.334, 5.664, 24.646], [-1.514, 4.835, 24.65], [-4.009, 8.157, 24.649], [1.809, 7.329, 24.647], [-3.173, 3.586, 26.509], [-5.67, 6.903, 26.505], [0.154, 6.082, 26.506], [-2.348, 9.405, 26.502], [3.474, 8.569, 26.51], [0.567, 8.992, 26.83], [-6.085, 3.996, 26.83], [-0.264, 3.169, 26.82], [-2.764, 6.497, 26.817], [-5.257, 9.811, 26.834], [-0.68, 10.64, 28.64], [-7.324, 5.661, 28.642], [-1.506, 4.84, 28.63], [-4.013, 8.147, 28.641], [1.803, 7.328, 28.648], [-1.911, 1.942, 28.987], [-4.408, 5.22, 28.968], [1.386, 4.401, 28.977], [-1.096, 7.731, 28.955], [-3.612, 11.084, 28.963], [-0.258, 3.177, 30.878], [-2.766, 6.457, 30.811], [-5.291, 9.838, 30.842], [0.609, 8.976, 30.822], [-6.107, 4.032, 30.847], [3.486, 8.589, 30.89], [-3.148, 3.581, 30.906], [-5.679, 6.868, 30.844], [0.167, 6.066, 30.884], [-2.346, 9.45, 30.784]]}, "structure_relaxed_in_r2scan": {"lattice_angstrom": [[4.156, 8.311, 0.0], [-8.311, 4.156, 0.0], [3.656, 0.58, 48.892]], "species": ["Hf", "Hf", "Hf", "Hf", "Hf", "Ga", "Ga", "Ga", "Ga", "Ga", "Ga", "As", "Ga", "Ga", "Ga", "Hf", "Hf", "Hf", "Hf", "Hf", "As", "As", "As", "As", "Hf", "In", "In", "In", "In", "In", "As", "As", "As", "As", "As", "In", "Al", "Al", "Al", "Al", "Al", "As", "As", "As", "As", "As", "In", "In", "In", "In", "In", "As", "As", "As", "As", "As", "Al", "Al", "Al", "Al", "Al", "As", "As", "As", "As", "As", "In", "In", "In", "In", "In", "As", "As", "As", "As", "As", "Al", "Al", "Al", "Al", "Al", "As", "As", "As", "As", "As", "In", "In", "In", "In", "In", "As", "As", "As", "As", "As", "Al", "Al", "Al", "Al", "Al", "As", "As", "Hf", "As", "As", "As", "Ga", "Hf", "Hf", "Hf", "Hf", "Hf", "Ga", "Ga", "Ga", "Ga", "Ga", "Ga", "Ga", "Ga", "Ga", "Ga", "Hf", "Hf", "Hf", "Hf", "Hf", "Ga", "Ga", "Ga", "Ga", "Ga", "Ga", "Ga", "Ga", "Ga", "Ga", "Hf", "Hf", "Hf", "Hf", "Hf", "Ga", "Ga", "Ga", "Ga", "Ga", "Ga", "Ga", "Ga", "Ga", "Ga", "Hf", "Hf", "Hf", "Hf", "Hf", "Ga", "Ga", "Ga", "Ga", "Ga", "Ga", "Ga", "Ga", "Ga", "Ga", "Hf", "Hf", "Hf", "Hf", "Hf", "Ga", "Ga", "Ga", "Ga", "Ga", "Ga", "Ga", "Ga", "Ga", "Ga", "Hf", "Hf", "Hf", "Hf", "Hf", "Ga", "Ga", "Ga", "Ga", "Ga", "Ga", "Ga", "Ga", "Ga", "Ga"], "cartesian_positions_angstrom": [[-4.802, 7.239, -16.263], [1.062, 6.275, -16.169], [-2.219, 3.792, -16.098], [0.226, 0.502, -16.086], [-1.41, 9.672, -16.056], [-4.311, 10.103, -16.044], [0.605, 3.364, -15.996], [-1.865, 6.745, -15.812], [-5.167, 4.269, -15.769], [1.478, 9.211, -15.691], [-3.525, 5.674, -14.156], [2.186, 4.511, -14.114], [-0.26, 7.925, -14.032], [-2.726, 11.25, -13.923], [-0.936, 2.052, -13.888], [-3.301, 8.404, -13.707], [-0.606, 4.919, -13.665], [2.762, 7.184, -13.646], [-6.371, 5.914, -13.717], [-3.845, 2.978, -13.462], [1.56, 9.149, -12.266], [-5.753, 3.914, -11.805], [-2.134, 4.332, -11.535], [-2.052, 8.093, -11.392], [-4.175, 6.152, -11.474], [0.609, 6.5, -11.355], [-4.975, 9.392, -11.214], [-7.143, 7.209, -11.165], [-2.094, 2.146, -9.982], [-2.089, 10.38, -9.966], [-4.58, 6.213, -8.656], [-4.37, 10.364, -8.659], [0.196, 2.105, -8.725], [0.331, 6.258, -8.581], [-4.162, 2.088, -8.426], [-2.088, 6.211, -9.377], [-4.206, 4.217, -7.201], [-4.204, 8.31, -7.296], [0.016, -0.002, -7.36], [0.049, 4.117, -7.279], [0.032, 8.295, -7.165], [-6.283, 4.15, -5.886], [-6.231, 8.307, -5.871], [2.14, 8.324, -5.895], [-2.061, 4.173, -5.925], [-2.108, 8.295, -5.912], [-2.078, 10.389, -4.298], [-6.233, 6.233, -4.298], [2.078, 6.233, -4.298], [-2.078, 2.078, -4.298], [-2.078, 6.233, -4.298], [-4.156, 2.078, -2.695], [-4.156, 6.233, -2.695], [-4.156, 10.389, -2.695], [0.0, 2.078, -2.695], [0.0, 6.233, -2.695], [-4.156, 4.156, -1.348], [-4.156, 8.311, -1.348], [0.0, 0.0, -1.348], [0.0, 4.156, -1.348], [0.0, 8.311, -1.348], [-6.233, 4.156, 0.0], [-6.233, 8.311, 0.0], [2.078, 8.311, 0.0], [-2.078, 4.156, 0.0], [-2.078, 8.311, 0.0], [-2.078, 10.389, 1.603], [-6.233, 6.233, 1.603], [2.078, 6.233, 1.603], [-2.078, 2.078, 1.603], [-2.078, 6.233, 1.603], [-4.156, 2.078, 3.206], [-4.156, 6.233, 3.206], [-4.156, 10.389, 3.206], [0.0, 2.078, 3.206], [0.0, 6.233, 3.206], [-4.156, 4.156, 4.554], [-4.156, 8.311, 4.554], [0.0, 0.0, 4.554], [0.0, 4.156, 4.554], [0.0, 8.311, 4.554], [-6.224, 4.159, 5.947], [-6.228, 8.237, 5.893], [2.076, 8.291, 5.865], [-2.09, 4.211, 5.896], [-2.079, 8.324, 5.914], [-2.108, 2.085, 7.395], [2.131, 6.186, 7.417], [-2.168, 6.274, 7.551], [-2.105, 10.38, 7.554], [-6.138, 6.22, 7.603], [-0.064, 1.985, 9.013], [0.032, 6.2, 8.976], [-4.099, 2.144, 9.1], [-4.215, 10.32, 9.12], [-4.116, 6.348, 9.32], [-0.068, 4.033, 10.268], [0.127, 8.333, 10.272], [4.077, 8.268, 10.417], [-4.053, 4.177, 10.547], [-4.257, 8.465, 10.834], [-6.259, 4.191, 11.632], [2.107, 7.998, 11.954], [0.11, 6.147, 11.994], [-1.978, 4.324, 12.0], [-1.752, 8.147, 11.951], [1.799, 3.964, 11.961], [-3.089, 10.346, 12.339], [2.918, 5.801, 13.845], [-0.192, 3.377, 13.989], [-2.606, 6.411, 14.002], [0.429, 8.81, 14.008], [-6.09, 3.994, 14.245], [-5.527, 6.841, 14.334], [3.509, 8.586, 14.377], [-3.221, 3.563, 14.36], [-2.436, 9.444, 14.606], [0.148, 6.086, 14.652], [-1.932, 1.923, 15.987], [1.476, 4.422, 16.125], [-1.127, 7.707, 16.244], [-4.394, 5.242, 16.226], [-3.637, 11.09, 16.271], [-7.356, 5.741, 16.511], [-4.027, 8.149, 16.548], [1.818, 7.396, 16.574], [-1.526, 4.768, 16.561], [-0.632, 10.596, 16.566], [-3.185, 3.586, 18.435], [-5.665, 6.908, 18.404], [0.147, 6.085, 18.41], [-2.362, 9.398, 18.401], [3.479, 8.606, 18.416], [0.569, 8.995, 18.462], [-6.098, 4.005, 18.4], [-0.242, 3.189, 18.438], [-2.772, 6.474, 18.432], [-5.244, 9.837, 18.41], [-0.701, 10.643, 20.294], [-7.321, 5.67, 20.292], [-1.512, 4.843, 20.314], [-4.01, 8.16, 20.292], [1.82, 7.314, 20.303], [-1.935, 1.922, 20.627], [-4.417, 5.246, 20.618], [1.396, 4.418, 20.617], [-1.095, 7.739, 20.619], [-3.598, 11.074, 20.607], [0.566, 8.978, 22.448], [-6.079, 4.001, 22.435], [-0.268, 3.174, 22.446], [-2.766, 6.495, 22.454], [-5.249, 9.822, 22.45], [-3.179, 3.582, 22.778], [-5.678, 6.904, 22.781], [0.151, 6.067, 22.776], [-2.35, 9.413, 22.775], [3.487, 8.581, 22.776], [-1.932, 1.919, 24.626], [-4.417, 5.249, 24.628], [1.398, 4.413, 24.633], [-1.099, 7.742, 24.62], [-3.589, 11.068, 24.631], [-0.686, 10.652, 24.652], [-7.325, 5.659, 24.661], [-1.518, 4.835, 24.655], [-4.005, 8.15, 24.645], [1.816, 7.328, 24.639], [-3.17, 3.575, 26.504], [-5.666, 6.912, 26.505], [0.155, 6.085, 26.496], [-2.35, 9.397, 26.5], [3.468, 8.569, 26.502], [0.566, 8.994, 26.841], [-6.084, 3.997, 26.826], [-0.26, 3.173, 26.835], [-2.76, 6.49, 26.833], [-5.256, 9.812, 26.84], [-0.678, 10.637, 28.652], [-7.328, 5.669, 28.65], [-1.508, 4.839, 28.66], [-4.012, 8.149, 28.654], [1.816, 7.332, 28.665], [-1.914, 1.942, 29.017], [-4.417, 5.224, 28.988], [1.376, 4.408, 29.002], [-1.088, 7.718, 28.982], [-3.594, 11.098, 28.975], [-0.243, 3.144, 30.92], [-2.758, 6.452, 30.83], [-5.267, 9.828, 30.825], [0.615, 8.972, 30.835], [-6.122, 4.051, 30.868], [3.483, 8.6, 30.907], [-3.14, 3.603, 30.914], [-5.684, 6.875, 30.868], [0.147, 6.044, 30.904], [-2.346, 9.44, 30.791]]}}], "notes_on_the_results": {"notes": ["in cells 1 and 2 the two interfaces together are rich in the semiconductor's anions, as the search could choose among a face's endings and add atoms; a real contact with fewer to draw on could have another barrier", "in 1 of its 2 cells the two crystals have mixed, so the interface isn't abrupt: the barrier there is that of the mixed layer found, and not of the contact's own crystal and face, and the interface energy includes the heat of that reaction, as far as this thin cell and short search let it go", "the search could add or remove atoms at the chemical potentials given, as if from a reservoir, and the interface energy includes what that gained; had the two crystals been their only source, with pure elements left over or the alloy's proportions shifted, the same cells would give 1.35 J/m², or less if those elements reacted in turn", "along (001) this ordered alloy is a stack of pure planes, and the search tried only three of each face's four endings, so which parent compound's layer meets the contact, and a surplus of up to a plane, may come from that limit or from only a slight preference"]}, "run_times": ["structure search with the learned potential PET-MAD, 2 runs (156 to 198 atoms): 904 to 1,152 s each on 16 vCPUs (AMD EPYC).", "r²SCAN relaxation in our DFT code (156 atoms): 335 s on 16 vCPUs (Intel Xeon).", "r²SCAN single point in our DFT code (156 atoms): 545 s on 60 vCPUs (AMD EPYC).", "r²SCAN relaxation in our DFT code (198 atoms): 194 s on 60 vCPUs (AMD EPYC).", "r²SCAN single point in our DFT code (198 atoms): 602 s on 60 vCPUs (AMD EPYC)."]}